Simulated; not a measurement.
{"formula": "BaMg(CO3)2", "space_group": "R-3c", "property": "point defect", "of": {"defect": "Ba on Mg's site"}, "method": {"name": "r²SCAN supercell at one k-point, searched from several starting structures in PBEsol, relaxed in VASP, given its energies by single points in our DFT code, corrected for its size, and set against HSE06's band edges", "program": "VASP 6.6.1 for the supercells' structures, with our DFT code for their energies, our DFT code for the band edges and the permittivity, and pydefect 0.10.1 for the correction", "known_error": "This sort of defect wasn't checked systematically, but donors' levels deeper than 0.1 eV were 0.4 eV from measured ones on average, and anion vacancies' 0.6 eV, and localised holes were up to 0.8 eV too deep; formation energies were 0.5 eV off for Schottky and Frenkel pairs, nearly all in halides, and a like calculation of neutral oxygen vacancies was 0.8 eV off. All those tests but the oxygen vacancies' had VASP's energies for the supercells, and not our DFT code's. The cells weren't relaxed again in our DFT code, which would usually change the energies only slightly. A capture's relaxation and emission peak are more sensitive to that."}, "notes": ["Charges from +2 to −2 were calculated, in a supercell of 80 atoms whose images lie 10.0 Å apart. There, at one mean-value k-point, away from Γ, VASP relaxed 18 defect structures with PBEsol, and then, with r²SCAN, the best at each charge that the defect held. A relaxation stops, often at its first step in the second functional, once it is predicted to gain under 4 meV more in the first or 8 meV in the second, and that gain is counted. One that runs out of steps may have up to 50 meV left. The size correction (after Kumagai and Oba) uses a static permittivity of 8.6 to 13.8 by axis.", "The remaining notes are on the crystal's structure and ground state.", "The gap in r²SCAN is typically 20 to 30% too narrow, by our tests."], "caution": "Some of these results are doubtful; see the notes after them.", "values": {"host_band_gap_eV": 6.28, "stable_charges": [1, 0, -2], "further_charges_may_be_stable": true, "transition_levels": [{"charges": "+1/0", "above_valence_band_eV": 1.19, "below_conduction_band_eV": 5.09, "kind": "hole localised at the defect"}, {"charges": "0/-2", "above_valence_band_eV": 5.26, "below_conduction_band_eV": 1.02}], "formation_energy_with_fermi_level_at_valence_band_top_eV": {"+1": 0.91, "0": 2.1, "-1": 7.4, "-2": null}, "formation_energy_with_fermi_level_in_mid_gap_eV": 2.1, "growth_for_these_energies": {"favours_the_defect": "most", "chemical_potentials_from_elements_at_0_K_eV": {"Ba": -6.11, "Mg": -4.91}, "in_equilibrium_with": ["solid BaCO₃ from the Materials Project", "solid MgCO₃ from the Materials Project"]}, "unpaired_electrons": {"+1": 1, "0": 0, "-2": 0}, "capture_of_a_carrier": {"charge_before": 1, "captures": "electron", "zero_phonon_line_eV": 5.09, "relaxation_energy_eV": 1.24, "mean_phonon_energy_meV": 74, "huang_rhys_factor": null, "classical_barrier_to_nonradiative_capture_eV": 2.97, "emission_peak_if_radiative_eV": 3.84, "emission_width_at_300_K_eV": 0.76}}, "structure": {"cell": {"a": 5.025, "c": 33.491}, "sites": [["Ba", "6a", 0, 0, 0.25], ["Mg", "6b", 0, 0, 0], ["C", "12c", 0, 0, 0.1306], ["O", "36f", 0.0418, 0.482, 0.2962]], "relaxed_in": "r²SCAN", "starting_structure": "a calculated one from the Materials Project"}, "ground_state": {"method": "r²SCAN", "program": "our DFT code", "energy_above_hull_meV_per_atom": 1, "magnetic_order": "none"}, "notes_on_the_results": {"notes": ["Aligned by the mean electrostatic potential, HSE06's valence-band top lies 0.90 eV below r²SCAN's, and its conduction-band bottom 0.44 eV above r²SCAN's, whose gap is 4.94 eV with the supercell's settings. Unless it is said below, a deep level stays put while those edges move, so its depth changes by that edge's shift.", "The formation energies and levels are from single points in our DFT code with r²SCAN, at the same k-point, on the structures that VASP relaxed: the perfect cell's and the defect's at charges of +2, +1, 0, −1 and −2, and also as the trapped hole distorts it. The elements' energies are our DFT code's too, as the chemical potentials are. The structures, the spins, the orbitals that decide which states count and the relaxation that follows a capture are VASP's. So are r²SCAN's own gap and band edges above, and the energy by which the perfect crystal traps a carrier, which therefore compares only roughly with the energies here.", "At the level (+1/0) the hole is localised on and around one O (one with 2 Ba, 1 C and 1 Mg neighbours). Its energy is taken from the orbital that it empties, in the distorted cell with that orbital filled, since r²SCAN would spread it out, and moves with the valence-band top from r²SCAN to HSE06. The level (0/−2) takes more than one electron at once, but there the charge −1 lies 0.04 eV higher, so near that a negative U isn't shown.", "At a charge of 0, it has 7 O at 2.56 to 3.01 Å and 2 C at 3.02 Å, where Mg had 6 O at 2.06 Å and 2 C at 3.14 Å, and lies 0.4 Å off the site, and 3 O atoms have moved 0.7 to 0.9 Å away from the defect's site. At a charge of −2, it has 8 O at 2.54 to 3.09 Å and 2 C at 2.98 to 3.03 Å, where Mg had 6 O at 2.06 Å and 2 C at 3.14 Å, and lies 0.5 Å off the site, and one O atom has moved 1.0 Å away from the defect's site. At a charge of +1 the defect has the localised hole. 46% of its orbital is on one O, with 48% in all on two more O nearby. The first O's bond to C, of 1.29 Å, hardly changes, its bond to Mg, of 2.02 Å, lengthens by 0.12 Å, and its 2 bonds to Ba, of 2.85 to 3.05 Å, lengthen by between 0.05 and 0.42 Å. The O moves 0.24 Å relative to those neighbours. Farther out, one O at 3.38 Å moves most, by 0.53 Å inwards.", "At a charge of +1 the defect can capture an electron from the conduction-band bottom, which frees 5.09 eV. The atoms then move, by 5.9 amu^½ Å in mass-weighted distance, and give 1.24 eV to phonons, so the emission peaks at 3.84 eV. Of that relaxation, 0.47 eV is the correction for the cell's size, mostly for the ions' polarisation beyond it. The motion and its forces are only those within the cell. By the forces that set off that motion, the phonons' mean energy is 74 meV, and so the Huang–Rhys factor is 17. That makes the band 0.71 eV wide at half its height in the cold, and 0.76 eV at 300 K. The two states' parabolas cross 3.0 eV up, which is the classical barrier to capture without light. Any error in HSE06's gap passes into these energies. Stiff modes rule the phonons' mean energy, and far softer ones the atoms' motion, so that Huang–Rhys factor can't be trusted. The electron is taken from its band's edge, though by this method it first traps itself in this crystal, by 1.67 eV, which would lower the zero-phonon line by as much. In our tests in GaN, this method's emission peaks were 0.15 to 0.9 eV too low.", "By this method a hole also traps itself in the perfect crystal, by 0.89 eV, so no more than the rest of its depth binds it to the defect.", "O₂ is taken as no richer than at 1000 K and 1 bar, and all else is at 0 K. The supercell's shape and volume were held, and the strain around this Ba reaches its images, so the formation energies may be too high or too low.", "By this method, the last electron at a charge of −2 is bound hardly more deeply, if at all, than one that traps itself in the perfect crystal, which gains 1.67 eV with its self-interaction avoided. So it may belong or pass to the host, and that charge may not be stable. An electron that might trap itself beside it wasn't sought. This Ba has its usual valence at a charge of 0, so at −2 the last electrons may be trapped on the host's atoms beside it. Only the nearest neighbours are listed, so longer bonds may be left out. HSE06 often makes so wide a gap too narrow, by a few tenths of an eV or, in the widest, by over 2 eV, so levels may lie further from one edge or both than is given, and one just inside the true gap may be missed. The edges' error also passes into the formation energies of charged states, and of those with a shallow or localised carrier.", "At one or more charges, the potentials at the distant atoms, on which the correction for the supercell's size is aligned, disagree among themselves. So that correction is unusually uncertain there, and the values that it's likeliest to spoil aren't given."]}, "run_times": {"this_property": ["Our DFT code, r²SCAN single point (20 atoms, 49 k-points): 8 s on 4 vCPUs (AMD EPYC).", "Our DFT code, HSE06 single point (20 atoms, 25 k-points): 23 s on 16 vCPUs (AMD EPYC).", "Our DFT code, r²SCAN single point with band energies (20 atoms, 100 k-points, bands at 4 k-points): 11 s on 4 vCPUs (AMD EPYC).", "Our DFT code, r²SCAN DFPT Γ-point phonons, permittivity and Born charges with their ground state (20 atoms, 49 k-points, further k-points of its own for the field's response): 29 s on 16 vCPUs (AMD EPYC).", "pydefect, finite-size charge corrections, 37 runs: 2 to 8 s each on 4 vCPUs, summing to 1.9 min.", "Our DFT code, r²SCAN single point, 7 runs (80 atoms, 1 k-point): from 22 s to 50 s (spin-polarised, charged cell) on 4 vCPUs (Intel Xeon), summing to 3.9 min.", "Our DFT code, r²SCAN single point with band energies (20 atoms, 100 k-points, bands at 14 k-points): 10 s on 4 vCPUs (Intel Xeon).", "Its runs, timed or not, include those on the perfect crystal, and any on an element, but not those behind its hull of competing phases."]}}